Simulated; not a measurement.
{"material": "amorphous SiO₂/largely crystalline HfO₂ with an oxide layer of 75% V and 25% Ta", "family": "dipole layers between amorphous silica and largely crystalline hafnia", "design": {"dopant": "Ta", "codopant": "V", "share": 75}, "added_cations_1e14_per_cm2": {"Ta": 1.81, "V": 5.44}, "method": "Learned potentials made this structure. NEP89 quenched the two films, and PET-MAD relaxed them, and then, with every mass set to 25 u, melted the middle of the stack at 5000 K, held it at 3200 K for 4.5 ps, cooled it to 1400 K in 9 ps and then to 100 K, and relaxed it. r²SCAN at 500 eV (PAW, Γ point, dipole correction) then relaxed it for up to 12 steps, towards 0.12 eV/Å. Atoms tagged 0 stayed where the potentials put them, and those tagged 2 moved as one body. The undoped stacks' and crystalline oxides' values were calculated beforehand in the DFT code, with the same PAW files. A threshold shift is the vacuum step of a blank, which is the same stack with a layer of HfO₂, less this stack's.", "check_against_measurements": "This method missed its check: for six elements, differences between mean shifts were 0.32 V off, where 0.25 was allowed and predicting no change gives 0.44. That supports a large change's direction, and not its size. The other quantities are unchecked. No measured shift was compared for V.", "limits": "There is no silicon channel, gate metal or fixed charge, and the layer was put at the interface by hand. The potentials have no explicit long-range electrostatics. PET-MAD's energies favour large dipoles more than r²SCAN's do, so it probably exaggerates differences between layers. The slab's free faces can set its gap. The melt's height is fixed by an assumed volume for each oxide, which the added thickness mostly repeats.", "note": "This is one small glass. Its step scatters from glass to glass by 0.6 to 1.2 V, depending on the layer, so only the mean of many is a prediction. A state's shares are as the DFT code divides it among the atoms, and another division would give other shares.", "zero_of_the_shifts": "The blank only adds HfO₂ to HfO₂, which should shift nothing, yet its vacuum step lies 0.26 ± 0.05 V from that of the stack with no layer, for an unknown cause. So the zero of these shifts is unsure by about that much, and those from the blank were mostly more negative than the measured ones.", "threshold_shift_of_all_cells_V": {"mean": -0.383, "standard_error": 0.068, "cells": 124, "mean_from_the_stack_with_no_layer": -0.123}, "r2SCAN": {"vacuum_step_hafnia_less_silica_eV": -1.881, "slab_gap_eV": 1.724, "highest_filled_state_shares": {"O": 0.95, "Si": 0.0, "Hf": 0.03, "V": 0.01, "Ta": 0.01}, "lowest_empty_state_shares": {"O": 0.22, "Si": 0.0, "Hf": 0.03, "V": 0.75, "Ta": 0.0}, "threshold_shift_V": 0.515, "largest_force_left_eV_per_angstrom": 0.108, "dopants": {"Ta": {"effective_coordination_number": 5.14, "oxygen_bond_angstrom": 1.93, "share_of_its_oxygens_on_Si": 0.2, "share_of_its_oxygens_on_Hf": 0.4}, "V": {"effective_coordination_number": 4.17, "oxygen_bond_angstrom": 1.741, "share_of_its_oxygens_on_Si": 0.17, "share_of_its_oxygens_on_Hf": 0.54}}, "Si_O_Si_bridges": 45, "oxygens_on_one_Si": 6, "O_O_bonds": 0}, "structure_from_the_learned_potentials": {"cell_angstrom": [10.5, 10.5, 30.0], "elements": "O O O O O Si Si O Si Si Si Si O O O O O O Si O O O Si O Si Si O Si Si O O O O O O Si O O O O Si O O O O Si Si Si O O O Si Si Si O O O O O O O Si O O O Si O O Si Si O O Hf O O O Hf Hf O O O O Hf O O Hf O O Hf O Hf O O O Hf O O O O O Hf Hf O O O O O O O Hf O O O O O O O Hf Hf Hf Hf O O O O O Hf O O Hf Hf O O Hf Hf O O Hf Hf O Hf Hf O O O O O O O O V O V O O O O V V Ta Ta O O O O V O O O O O V", "tags": "0001110111010010110000111011001110100011000101001010110000100111100011111221121121211121112222111222211222222112111211222111222222121121121112211111111111111111111111111111", "positions_angstrom": [[0.65, 7.372, 8.637], [7.923, 1.244, 8.865], [8.606, 9.774, 5.852], [2.154, 3.38, 12.604], [2.885, 9.603, 10.636], [7.702, 6.798, 10.042], [7.054, 9.508, 6.295], [6.358, 7.257, 10.808], [8.081, 2.824, 9.221], [5.174, 6.496, 11.626], [3.577, 5.791, 7.227], [3.473, 8.979, 12.017], [9.646, 9.429, 8.16], [1.666, 3.479, 5.3], [8.88, 7.884, 10.139], [0.365, 2.667, 7.398], [10.333, 4.618, 12.225], [1.974, 5.516, 11.066], [6.63, 6.561, 7.03], [2.725, 1.775, 6.922], [2.504, 6.864, 6.628], [7.392, 6.573, 8.475], [2.629, 2.36, 11.443], [0.925, 4.029, 18.962], [6.694, 2.873, 11.813], [6.426, 0.661, 8.603], [5.516, 0.378, 9.896], [9.055, 4.222, 11.394], [10.016, 9.482, 6.592], [9.395, 3.806, 5.528], [9.359, 3.189, 10.155], [8.297, 5.482, 10.746], [4.889, 9.734, 12.286], [0.58, 0.2, 6.409], [6.567, 1.281, 12.074], [1.262, 1.297, 7.412], [8.175, 3.65, 7.841], [7.003, 2.709, 5.601], [6.764, 3.14, 10.184], [4.6, 5.31, 10.658], [0.353, 3.848, 6.252], [1.536, 0.612, 8.84], [5.041, 6.431, 7.319], [1.456, 1.248, 11.288], [3.737, 4.37, 6.482], [1.784, 9.105, 14.677], [5.783, 1.675, 5.911], [3.136, 2.977, 5.916], [8.05, 3.484, 12.437], [4.432, 2.27, 5.184], [3.977, 1.551, 11.736], [7.929, 3.869, 6.254], [3.131, 4.889, 10.127], [1.544, 10.464, 10.309], [6.676, 9.743, 7.868], [6.801, 7.912, 6.125], [5.627, 1.62, 7.545], [6.175, 0.134, 5.469], [3.873, 7.442, 11.872], [0.434, 5.36, 6.868], [0.163, 8.031, 6.175], [10.147, 8.468, 9.354], [0.351, 9.402, 10.465], [3.708, 4.613, 14.636], [2.352, 9.211, 13.173], [0.928, 6.899, 7.081], [2.892, 5.455, 8.659], [7.207, 5.324, 6.143], [5.238, 0.579, 11.477], [1.407, 4.822, 12.409], [2.923, 3.271, 10.12], [1.63, 5.752, 13.675], [10.117, 5.416, 17.808], [1.587, 0.194, 22.804], [10.331, 8.299, 24.814], [1.345, 1.718, 19.37], [6.965, 7.884, 19.434], [3.334, 1.61, 23.287], [6.03, 9.775, 18.64], [10.382, 1.372, 21.213], [6.835, 0.24, 24.758], [6.786, 9.338, 20.945], [10.332, 6.859, 23.29], [3.275, 0.598, 18.222], [5.204, 1.885, 19.404], [8.526, 5.188, 20.746], [5.082, 7.973, 23.0], [10.147, 7.611, 17.357], [1.663, 0.062, 20.646], [8.928, 1.569, 19.33], [5.083, 9.446, 24.389], [8.594, 5.445, 22.804], [3.333, 0.241, 24.76], [8.58, 7.971, 23.002], [3.342, 2.654, 19.147], [10.292, 3.896, 21.147], [5.193, 10.494, 16.144], [6.829, 8.299, 24.817], [5.083, 2.725, 22.997], [6.835, 5.49, 24.759], [5.083, 4.196, 24.387], [1.533, 5.163, 20.704], [8.653, 9.112, 19.217], [10.336, 5.49, 24.764], [3.333, 5.491, 24.762], [3.334, 8.301, 24.814], [8.594, 0.193, 22.804], [1.586, 5.443, 22.805], [10.335, 0.239, 24.762], [10.34, 8.008, 19.605], [6.749, 4.134, 20.577], [8.584, 2.722, 23.002], [3.186, 6.544, 21.079], [0.959, 5.138, 16.362], [3.146, 3.967, 20.822], [1.583, 7.972, 23.003], [2.291, 7.725, 15.351], [3.147, 7.79, 19.315], [3.332, 6.861, 23.289], [6.831, 6.86, 23.29], [1.584, 9.446, 24.389], [5.067, 7.015, 19.425], [6.98, 1.379, 21.09], [3.334, 1.282, 21.093], [5.088, 0.198, 22.804], [10.335, 3.049, 24.811], [8.584, 9.445, 24.389], [6.832, 3.05, 24.813], [1.586, 2.722, 23.0], [1.586, 4.195, 24.389], [8.592, 0.001, 20.732], [3.336, 3.05, 24.813], [6.931, 6.577, 21.114], [4.968, 5.328, 20.61], [6.832, 1.612, 23.288], [10.338, 6.569, 21.174], [5.956, 5.666, 15.534], [8.587, 4.195, 24.388], [5.191, 0.182, 20.629], [10.369, 9.408, 21.068], [7.113, 2.683, 19.144], [10.335, 1.609, 23.287], [5.084, 5.446, 22.803], [1.394, 6.527, 19.109], [1.514, 9.095, 19.221], [7.114, 1.417, 17.42], [3.671, 2.935, 17.105], [5.786, 3.327, 15.226], [8.654, 5.261, 16.552], [5.438, 3.537, 12.588], [7.446, 6.454, 16.099], [3.672, 5.86, 16.851], [10.341, 2.671, 19.815], [5.713, 5.991, 13.048], [8.983, 3.943, 19.044], [6.535, 3.991, 17.77], [3.667, 8.61, 17.49], [3.613, 10.168, 16.9], [9.732, 9.04, 16.365], [4.9, 4.319, 16.905], [2.368, 5.867, 15.452], [3.616, 9.32, 20.532], [4.387, 4.475, 18.88], [2.432, 10.289, 15.602], [6.942, 7.408, 17.44], [6.654, 10.379, 17.119], [8.165, 7.412, 15.029], [8.007, 9.671, 16.319], [8.767, 6.507, 19.221], [10.408, 10.206, 17.178], [0.165, 9.099, 14.828], [5.324, 4.484, 14.071]]}, "structure_after_r2SCAN": {"cell_angstrom": [10.5, 10.5, 30.0], "elements": "O O O O O Si Si O Si Si Si Si O O O O O O Si O O O Si O Si Si O Si Si O O O O O O Si O O O O Si O O O O Si Si Si O O O Si Si Si O O O O O O O Si O O O Si O O Si Si O O Hf O O O Hf Hf O O O O Hf O O Hf O O Hf O Hf O O O Hf O O O O O Hf Hf O O O O O O O Hf O O O O O O O Hf Hf Hf Hf O O O O O Hf O O Hf Hf O O Hf Hf O O Hf Hf O Hf Hf O O O O O O O O V O V O O O O V V Ta Ta O O O O V O O O O O V", "tags": "0001110111010010110000111011001110100011000101001010110000100111100011111221121121211121112222111222211222222112111211222111222222121121121112211111111111111111111111111111", "positions_angstrom": [[0.65, 7.372, 8.637], [7.923, 1.244, 8.865], [8.606, 9.774, 5.852], [2.177, 3.409, 12.654], [2.966, 9.624, 10.633], [7.735, 6.84, 10.024], [7.054, 9.508, 6.295], [6.394, 7.373, 10.751], [8.112, 2.827, 9.218], [5.269, 6.588, 11.612], [3.577, 5.791, 7.227], [3.586, 9.054, 12.024], [9.646, 9.429, 8.16], [1.666, 3.479, 5.3], [8.922, 7.906, 10.141], [0.365, 2.667, 7.398], [10.408, 4.718, 12.173], [2.1, 5.58, 11.16], [6.63, 6.561, 7.03], [2.725, 1.775, 6.922], [2.504, 6.864, 6.628], [7.392, 6.573, 8.475], [2.699, 2.403, 11.494], [1.371, 4.434, 19.142], [6.81, 2.912, 11.83], [6.426, 0.661, 8.603], [5.536, 0.442, 9.918], [9.129, 4.283, 11.358], [10.016, 9.482, 6.592], [9.395, 3.806, 5.528], [9.404, 3.23, 10.129], [8.299, 5.516, 10.745], [5.011, 9.782, 12.276], [0.58, 0.2, 6.409], [6.662, 1.328, 12.099], [1.262, 1.297, 7.412], [8.175, 3.65, 7.841], [7.003, 2.709, 5.601], [6.82, 3.17, 10.206], [4.668, 5.401, 10.665], [0.353, 3.848, 6.252], [1.536, 0.612, 8.84], [5.041, 6.431, 7.319], [1.553, 1.268, 11.292], [3.737, 4.37, 6.482], [2.084, 9.344, 14.734], [5.783, 1.675, 5.911], [3.136, 2.977, 5.916], [8.175, 3.514, 12.435], [4.432, 2.27, 5.184], [4.061, 1.618, 11.821], [7.929, 3.869, 6.254], [3.194, 4.947, 10.151], [1.613, 10.48, 10.312], [6.676, 9.743, 7.868], [6.801, 7.912, 6.125], [5.627, 1.62, 7.545], [6.175, 0.134, 5.469], [3.974, 7.499, 11.99], [0.434, 5.36, 6.868], [0.163, 8.031, 6.175], [10.184, 8.492, 9.356], [0.427, 9.404, 10.464], [3.943, 4.964, 14.335], [2.51, 9.41, 13.188], [0.928, 6.899, 7.081], [2.892, 5.455, 8.659], [7.207, 5.324, 6.143], [5.318, 0.654, 11.504], [1.473, 4.878, 12.477], [3.007, 3.327, 10.187], [1.637, 5.763, 13.801], [10.529, 5.787, 17.906], [2.046, 0.583, 22.936], [10.791, 8.688, 24.946], [1.801, 2.11, 19.513], [7.411, 8.229, 19.521], [3.794, 2.0, 23.419], [6.436, 10.073, 18.728], [10.841, 1.775, 21.344], [7.295, 0.63, 24.89], [7.228, 9.727, 21.044], [10.792, 7.248, 23.422], [3.69, 0.938, 18.249], [5.647, 2.234, 19.521], [8.962, 5.58, 20.882], [5.542, 8.363, 23.132], [10.576, 7.952, 17.494], [2.114, 0.46, 20.782], [9.391, 1.947, 19.467], [5.543, 9.836, 24.521], [9.054, 5.835, 22.936], [3.793, 0.631, 24.892], [9.04, 8.361, 23.134], [3.794, 3.028, 19.258], [10.741, 4.277, 21.31], [5.571, 10.79, 16.232], [7.289, 8.689, 24.949], [5.543, 3.114, 23.129], [7.294, 5.879, 24.891], [5.543, 4.586, 24.519], [1.999, 5.569, 20.84], [9.09, 9.478, 19.347], [10.796, 5.88, 24.896], [3.793, 5.881, 24.894], [3.794, 8.691, 24.946], [9.054, 0.583, 22.936], [2.045, 5.833, 22.937], [10.795, 0.629, 24.894], [10.794, 8.398, 19.733], [7.186, 4.533, 20.654], [9.043, 3.112, 23.134], [3.636, 6.946, 21.222], [1.396, 5.394, 16.541], [3.623, 4.374, 20.937], [2.042, 8.361, 23.135], [2.602, 7.93, 15.33], [3.591, 8.198, 19.455], [3.792, 7.251, 23.421], [7.291, 7.25, 23.422], [2.043, 9.836, 24.521], [5.499, 7.402, 19.564], [7.431, 1.769, 21.219], [3.787, 1.68, 21.225], [5.548, 0.587, 22.936], [10.795, 3.439, 24.943], [9.044, 9.835, 24.521], [7.291, 3.44, 24.945], [2.046, 3.112, 23.132], [2.046, 4.585, 24.521], [9.032, 0.375, 20.857], [3.795, 3.439, 24.946], [7.396, 6.971, 21.242], [5.402, 5.701, 20.718], [7.292, 2.002, 23.42], [10.793, 6.956, 21.303], [6.391, 5.835, 15.524], [9.046, 4.585, 24.52], [5.644, 0.56, 20.772], [10.81, 9.803, 21.192], [7.563, 3.049, 19.247], [10.794, 1.998, 23.419], [5.544, 5.836, 22.935], [1.878, 6.937, 19.258], [1.956, 9.502, 19.361], [7.522, 1.733, 17.566], [4.078, 3.268, 17.244], [5.894, 3.551, 15.308], [9.106, 5.584, 16.636], [5.588, 3.612, 12.631], [7.819, 6.697, 16.167], [4.08, 6.055, 16.712], [10.796, 3.076, 19.972], [5.993, 6.106, 12.978], [9.437, 4.317, 19.2], [7.013, 4.318, 17.834], [4.018, 8.907, 17.564], [3.974, 10.466, 16.946], [10.108, 9.374, 16.511], [5.358, 4.608, 16.981], [2.669, 6.075, 15.415], [4.059, 9.735, 20.663], [4.851, 4.863, 18.965], [2.796, 10.519, 15.625], [7.338, 7.604, 17.559], [7.027, 10.709, 17.224], [8.491, 7.701, 15.123], [8.371, 9.942, 16.473], [9.216, 6.88, 19.357], [10.81, 10.544, 17.292], [0.474, 9.37, 14.957], [5.569, 4.669, 14.028]]}, "run_times": ["melt and quench of 2 cells with the learned potential PET-MAD, 64 runs (172 atoms): 4,335 to 5,712 s each on 4 vCPUs (AMD EPYC).", "r²SCAN relaxation, 128 runs (172 atoms): 114 to 1,247 s each on 16 vCPUs (AMD EPYC, Intel Xeon).", "HSE06 single point, 4 runs (172 atoms): 740 to 2,369 s each on 16 vCPUs (AMD EPYC, Intel Xeon)."]}